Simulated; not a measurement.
{"formula": "CaLa2Te3", "space_group": "P-3m1", "property": "electric field gradients and quadrupole couplings", "method": {"name": "r²SCAN+rVV10", "program": "dft", "known_error": "In our tests on 74 crystals, 83 quadrupole couplings of various elements lay typically 10% from the measured ones, and within 25% four times in five, though small ones can be far off."}, "notes": ["The gradients are for atoms at rest. Vzz is the tensor's principal value of largest size. A coupling is the size of eQVzz/h, for the isotope's tabulated quadrupole moment Q (Stone, IAEA, INDC(NDS)-0833, 2021). A site's number counts its element's sites in the structure's order.", "Spin–orbit coupling is left out, which can move the gradients at and beside Te. In our tests it moved some heavy elements' by next to nothing, and Bi's in Bi₂Se₃ by over half."], "caution": "Some of these results are doubtful; see the notes after them.", "values": {"sites": {"Ca": {"Vzz_1e21_V_per_m2": 0.13, "asymmetry": 0.0, "isotope": "43Ca", "quadrupole_coupling_size_MHz": 0.133, "highest_NQR_line_MHz": 0.028}, "La": {"Vzz_1e21_V_per_m2": -0.3, "asymmetry": 0.0, "Vzz_axis": "along c", "isotope": "139La", "quadrupole_coupling_size_MHz": 1.5, "highest_NQR_line_MHz": 0.321}, "Te1": {"Vzz_1e21_V_per_m2": 1.76, "asymmetry": 0.0}, "Te2": {"Vzz_1e21_V_per_m2": -0.89, "asymmetry": 0.0}}}, "structure": {"cell": {"a": 4.535, "c": 11.176}, "sites": [["Ca", "1a", 0, 0, 0], ["La", "2d", "1/3", "2/3", 0.3387], ["Te", "1b", 0, 0, 0.5], ["Te", "2d", "1/3", "2/3", 0.8403]], "relaxed_in": "r²SCAN+rVV10", "starting_structure": "a calculated one from the Open Quantum Materials Database"}, "ground_state": {"method": "r²SCAN+rVV10", "program": "dft", "energy_above_hull_meV_per_atom": 16, "magnetic_order": "none"}, "notes_on_the_results": {"notes": ["At La, a coarser mesh of k-points changes the gradient by 8%.", "At Ca, Te1 and Te2, a coarser mesh of k-points may change the gradient by up to a quarter, or by 0.04 × 10²¹ V/m² where it is small."]}, "run_times": {"this_property": ["r²SCAN+rVV10 single point with electric field gradients, 2 runs (6 atoms): 10 s (1,125 k-points) and 14 s (1,944 k-points) on 16 vCPUs (AMD EPYC)."]}}